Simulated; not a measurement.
{"formula": "WCoNi", "space_group": "Imm2", "property": "plasma frequency and Fermi velocity", "method": {"name": "r²SCAN", "program": "The DFT code and BoltzTraP2 26.3.1", "known_error": "In our tests on 28 metals, its plasma frequencies missed the measured ones by 13% in the median and were mostly too high, most of all in the magnets Fe and FeSn, at 1.7 and 2.6 times the measured."}, "notes": ["BoltzTraP2 interpolated the bands from 787 irreducible k-points. The sums over the Fermi surface are at 300 K, without spin–orbit coupling. The plasma frequency is Drude's, unscreened. All electrons are taken to have one mean free path λ, which isn't calculated. Correlations that make electrons heavier are left out.", "These are the figures of the magnetic order that is given, and can change much with that order.", "The remaining notes are on the crystal's structure and ground state.", "r²SCAN puts the magnetic metals Cr, Fe and Co too low in energy beside many of their compounds, so one that has been made can seem unstable, most of all where that element is among its competing phases.", "r²SCAN can give a metal moments that are too large, or that the real one lacks, and can choose the wrong order."], "caution": "The crystal's structure or ground state is in some doubt; see the notes after the results.", "structure": {"cell": {"a": 2.987, "b": 3.156, "c": 7.803}, "sites": [["W", "2a", 0, 0, 0], ["Co", "2a", 0, 0, 0.3306], ["Ni", "2a", 0, 0, 0.6691]], "relaxed_in": "r²SCAN", "starting_structure": "a calculated one from the Alexandria database"}, "values": {"plasma_frequency_eV": 2.53, "rms_fermi_velocity_1e5_m_per_s": 3.28, "resistivity_times_mean_free_path_1e-16_ohm_m2": 27.7, "lowest_plasma_frequency_eV": 2.44, "highest_plasma_frequency_eV": 2.62, "resistivity_times_mean_free_path_along_best_axis_1e-16_ohm_m2": 24.9, "resistivity_times_mean_free_path_along_worst_axis_1e-16_ohm_m2": 29.6}, "ground_state": {"method": "r²SCAN", "program": "dft", "energy_above_hull_meV_per_atom": 99, "magnetic_order": "antiferromagnetic"}, "notes_on_the_results": {"notes": ["The plasma frequency is 2.62 eV along a, 2.53 along c and 2.44 along b, with a root mean square of 2.53. On their own k-mesh, these sums have 0.28 states per eV and atom at the Fermi level.", "The resistivity times λ is 24.9 × 10⁻¹⁶ Ω m² along a, 29.2 along c and 29.6 along b, with a harmonic mean of 27.7.", "The remaining notes are on the crystal's structure and ground state.", "The crystal's relaxation moved far from the starting structure."]}, "run_times": {"this_property": ["r²SCAN single point with band energies, 3 runs (6 atoms, 1,344 k-points, spin-polarised): from 26 s (bands at 286 k-points) to 42 s (bands at 787 k-points) on 16 vCPUs (AMD EPYC), summing to 95 s.", "BoltzTraP2, band interpolation and Boltzmann transport, 2 runs (6 atoms, 10 bands): 7 s (286 irreducible k-points) and 12 s (787 irreducible k-points) on 4 vCPUs (AMD EPYC).", "Together these used 27 vCPU-minutes."]}}